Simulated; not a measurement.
{"material": "amorphous Ca₀.₉Hf₀.₁O₁.₁ on GaN", "family": "amorphous insulators on GaN and silicon carbide", "design": {"channel": "GaN", "host": "Ca", "guest": "Hf", "share": 0.1, "nitrogen": 0}, "what": "one periodic stack of partly crystallised Ca₀.₉Hf₀.₁O₁.₁ and GaN(0001), with two interfaces", "formula": "Ca50Ga120Hf5H18N120O69", "method": "Quenched from the melt with the learned potential PET-MAD, and partly relaxed in r²SCAN with the channel's inner planes held. The barriers use this stack's line-up, HSE06 edges for the channel, and dielectric-dependent PBE0 edges for the vibrating glass. The channel is two mirrored halves, whose backs are capped with hydrogen and face each other across a gap.", "check_against_measurements": {"summary": "Barriers for holes were compared with 18 photoemission values from three groups, mostly of simple oxides on GaN. A change of insulator within one group's values was 0.63 eV off, against 1.03 eV for predicting no change, but among the metal oxides alone it was hardly better than predicting no change. Barriers for electrons failed the same check (1.6 eV off, no better than no change), and oxynitrides, the interface's own dipole and the other properties are unchecked.", "properties": {"barrier for holes": {"bar": "missed, with an error in a change of 0.63 eV, where 0.5 was allowed and predicting no change gives 1.03", "least_change_taken_as_resolved": "0.65 eV"}}, "failed": {"barrier for electrons": "an error in a change of 1.63 eV, against a bar of 0.50 and 1.60 for predicting no change"}}, "known_limit": "Against 12 measured cases on GaN and SiC, ten of this method's conduction edges were within about 0.8 eV, as often high as low. MgO's was about 3 eV too low, and that of an oxide of Al and Ti 1.5 eV too high. So a change in the barrier for electrons between insulators was no better than predicting none.", "caveats": ["By our own rule, a cell is partly crystallised if its cations' strongest Bragg peak is over half a perfect crystal's. Glassy ones have 0.15 to 0.4 of it, and some lie between.", "The hybrid's gaps of these glasses can miss those of real films by about 2 eV either way. Silica's is 9.9 eV against a measured 8.9 (Afanas'ev and Stesmans, 2000), and MgO's barriers on GaN are 2.3 eV for holes and 0.1 for electrons, against a measured 1.2 and 2.8 (Supardan and colleagues, 2019)."], "quench_ps": 13.8, "partly_crystallised": true, "strongest_bragg_peak_of_the_cations": 0.649, "barriers_ev": {"electrons": 1.479, "holes": 0.281}, "r2scan_gap_at_one_k_point_ev": 1.602, "largest_force_left_ev_angstrom": 0.071, "structure_from_learned_potential": {"lattice_angstrom": [[9.567, 5.524, 0.0], [-9.567, 5.524, 0.0], [0.0, 0.0, 50.573]], "sites_fractional": [["Ga", 0.0094, 0.5033, 0.5581], ["Ga", 0.171, 0.8331, 0.5485], ["Ga", 0.0128, 0.0022, 0.5562], ["Ga", 0.1636, 0.3254, 0.5571], ["Ga", 0.3511, 0.6661, 0.5563], ["Ga", 0.3447, 0.1758, 0.5562], ["Ga", 0.5026, 0.5031, 0.5469], ["Ga", 0.6778, 0.8471, 0.5575], ["Ga", 0.5005, 0.0003, 0.5555], ["Ga", 0.6767, 0.3345, 0.5549], ["Ga", 0.8272, 0.6619, 0.5562], ["Ga", 0.8347, 0.1668, 0.5462], ["N", 0.1796, 0.6682, 0.5434], ["N", 0.3355, 0.0044, 0.5419], ["N", 0.1758, 0.1685, 0.5423], ["N", 0.3287, 0.4918, 0.5414], ["N", 0.5077, 0.8378, 0.5426], ["N", 0.512, 0.3393, 0.5412], ["N", 0.6685, 0.6756, 0.5419], ["N", 0.8465, 0.0043, 0.5412], ["N", 0.6658, 0.1637, 0.5406], ["N", 0.8427, 0.5036, 0.5429], ["N", 0.9992, 0.8282, 0.5428], ["N", 0.0036, 0.3365, 0.5422], ["Ga", 0.1682, 0.6649, 0.5036], ["Ga", 0.335, 0.0022, 0.503], ["Ga", 0.1678, 0.1672, 0.5041], ["Ga", 0.3305, 0.4987, 0.5027], ["Ga", 0.5013, 0.8339, 0.5042], ["Ga", 0.5011, 0.3321, 0.5025], ["Ga", 0.6689, 0.6701, 0.5029], ["Ga", 0.8346, 0.9981, 0.5027], ["Ga", 0.6645, 0.1661, 0.5022], ["Ga", 0.835, 0.5007, 0.5043], ["Ga", 0.9983, 0.8328, 0.5033], ["Ga", 0.0029, 0.3362, 0.503], ["N", 0.0, 0.5, 0.4908], ["N", 0.1667, 0.8333, 0.4908], ["N", 0.0, 0.0, 0.4908], ["N", 0.1667, 0.3333, 0.4908], ["N", 0.3333, 0.6667, 0.4908], ["N", 0.3333, 0.1667, 0.4908], ["N", 0.5, 0.5, 0.4908], ["N", 0.6667, 0.8333, 0.4908], ["N", 0.5, 0.0, 0.4908], ["N", 0.6667, 0.3333, 0.4908], ["N", 0.8333, 0.6667, 0.4908], ["N", 0.8333, 0.1667, 0.4908], ["Ga", 0.0, 0.5, 0.4521], ["Ga", 0.1667, 0.8333, 0.4521], ["Ga", 0.0, 0.0, 0.4521], ["Ga", 0.1667, 0.3333, 0.4521], ["Ga", 0.3333, 0.6667, 0.4521], ["Ga", 0.3333, 0.1667, 0.4521], ["Ga", 0.5, 0.5, 0.4521], ["Ga", 0.6667, 0.8333, 0.4521], ["Ga", 0.5, 0.0, 0.4521], ["Ga", 0.6667, 0.3333, 0.4521], ["Ga", 0.8333, 0.6667, 0.4521], ["Ga", 0.8333, 0.1667, 0.4521], ["N", 0.1667, 0.6667, 0.4394], ["N", 0.3333, 1.0, 0.4394], ["N", 0.1667, 0.1667, 0.4394], ["N", 0.3333, 0.5, 0.4394], ["N", 0.5, 0.8333, 0.4394], ["N", 0.5, 0.3333, 0.4394], ["N", 0.6667, 0.6667, 0.4394], ["N", 0.8333, 1.0, 0.4394], ["N", 0.6667, 0.1667, 0.4394], ["N", 0.8333, 0.5, 0.4394], ["N", 0.0, 0.8333, 0.4394], ["N", 1.0, 0.3333, 0.4394], ["Ga", 0.1667, 0.6667, 0.4007], ["Ga", 0.3333, 1.0, 0.4007], ["Ga", 0.1667, 0.1667, 0.4007], ["Ga", 0.3333, 0.5, 0.4007], ["Ga", 0.5, 0.8333, 0.4007], ["Ga", 0.5, 0.3333, 0.4007], ["Ga", 0.6667, 0.6667, 0.4007], ["Ga", 0.8333, 1.0, 0.4007], ["Ga", 0.6667, 0.1667, 0.4007], ["Ga", 0.8333, 0.5, 0.4007], ["Ga", 0.0, 0.8333, 0.4007], ["Ga", 1.0, 0.3333, 0.4007], ["N", 0.0, 0.5, 0.3881], ["N", 0.1667, 0.8333, 0.3881], ["N", 0.0, 0.0, 0.3881], ["N", 0.1667, 0.3333, 0.3881], ["N", 0.3333, 0.6667, 0.3881], ["N", 0.3333, 0.1667, 0.3881], ["N", 0.5, 0.5, 0.3881], ["N", 0.6667, 0.8333, 0.3881], ["N", 0.5, 0.0, 0.3881], ["N", 0.6667, 0.3333, 0.3881], ["N", 0.8333, 0.6667, 0.3881], ["N", 0.8333, 0.1667, 0.3881], ["Ga", 0.0, 0.5, 0.3494], ["Ga", 0.1667, 0.8333, 0.3494], ["Ga", 0.0, 0.0, 0.3494], ["Ga", 0.1667, 0.3333, 0.3494], ["Ga", 0.3333, 0.6667, 0.3494], ["Ga", 0.3333, 0.1667, 0.3494], ["Ga", 0.5, 0.5, 0.3494], ["Ga", 0.6667, 0.8333, 0.3494], ["Ga", 0.5, 0.0, 0.3494], ["Ga", 0.6667, 0.3333, 0.3494], ["Ga", 0.8333, 0.6667, 0.3494], ["Ga", 0.8333, 0.1667, 0.3494], ["N", 0.1667, 0.6667, 0.3367], ["N", 0.3333, 1.0, 0.3367], ["N", 0.1667, 0.1667, 0.3367], ["N", 0.3333, 0.5, 0.3367], ["N", 0.5, 0.8333, 0.3367], ["N", 0.5, 0.3333, 0.3367], ["N", 0.6667, 0.6667, 0.3367], ["N", 0.8333, 1.0, 0.3367], ["N", 0.6667, 0.1667, 0.3367], ["N", 0.8333, 0.5, 0.3367], ["N", 0.0, 0.8333, 0.3367], ["N", 1.0, 0.3333, 0.3367], ["H", 0.3333, 1.0, 0.3165], ["H", 0.1667, 0.1667, 0.3165], ["H", 0.3333, 0.5, 0.3165], ["H", 0.5, 0.8333, 0.3165], ["H", 0.6667, 0.6667, 0.3165], ["H", 0.6667, 0.1667, 0.3165], ["H", 0.8333, 0.5, 0.3165], ["H", 0.0, 0.8333, 0.3165], ["H", 1.0, 0.3333, 0.3165], ["Ga", 0.9943, 0.5118, 0.9984], ["Ga", 0.174, 0.8353, 0.9986], ["Ga", 0.9996, 0.9912, 0.9977], ["Ga", 0.1671, 0.3383, 0.9963], ["Ga", 0.326, 0.6595, 0.9995], ["Ga", 0.3297, 0.1663, 0.009], ["Ga", 0.4926, 0.4964, 0.0006], ["Ga", 0.6625, 0.8293, 0.0097], ["Ga", 0.5064, 0.9966, 0.9989], ["Ga", 0.6607, 0.324, 0.9977], ["Ga", 0.8263, 0.6627, 0.9968], ["Ga", 0.8347, 0.1635, 0.9972], ["N", 0.1663, 0.6687, 0.0131], ["N", 0.3399, 0.0027, 0.0133], ["N", 0.1601, 0.1655, 0.0117], ["N", 0.3279, 0.4955, 0.0134], ["N", 0.4938, 0.8276, 0.0136], ["N", 0.4996, 0.3325, 0.0133], ["N", 0.662, 0.6612, 0.0135], ["N", 0.8347, 0.9966, 0.0126], ["N", 0.6699, 0.1643, 0.0121], ["N", 0.8202, 0.4953, 0.0119], ["N", 0.9992, 0.8262, 0.0114], ["N", 0.9984, 0.3373, 0.01], ["Ga", 0.166, 0.6664, 0.0511], ["Ga", 0.3339, 0.9975, 0.0521], ["Ga", 0.163, 0.1673, 0.0515], ["Ga", 0.3319, 0.4991, 0.0512], ["Ga", 0.4963, 0.8324, 0.0524], ["Ga", 0.5032, 0.3354, 0.0522], ["Ga", 0.6671, 0.6634, 0.0523], ["Ga", 0.8364, 0.003, 0.0518], ["Ga", 0.6678, 0.167, 0.0505], ["Ga", 0.8319, 0.4994, 0.0504], ["Ga", 0.9998, 0.8316, 0.0501], ["Ga", 0.0001, 0.3349, 0.0495], ["N", 0.0, 0.5, 0.064], ["N", 0.1667, 0.8333, 0.064], ["N", 0.0, 0.0, 0.064], ["N", 0.1667, 0.3333, 0.064], ["N", 0.3333, 0.6667, 0.064], ["N", 0.3333, 0.1667, 0.064], ["N", 0.5, 0.5, 0.064], ["N", 0.6667, 0.8333, 0.064], ["N", 0.5, 0.0, 0.064], ["N", 0.6667, 0.3333, 0.064], ["N", 0.8333, 0.6667, 0.064], ["N", 0.8333, 0.1667, 0.064], ["Ga", 0.0, 0.5, 0.1027], ["Ga", 0.1667, 0.8333, 0.1027], ["Ga", 0.0, 0.0, 0.1027], ["Ga", 0.1667, 0.3333, 0.1027], ["Ga", 0.3333, 0.6667, 0.1027], ["Ga", 0.3333, 0.1667, 0.1027], ["Ga", 0.5, 0.5, 0.1027], ["Ga", 0.6667, 0.8333, 0.1027], ["Ga", 0.5, 0.0, 0.1027], ["Ga", 0.6667, 0.3333, 0.1027], ["Ga", 0.8333, 0.6667, 0.1027], ["Ga", 0.8333, 0.1667, 0.1027], ["N", 0.1667, 0.6667, 0.1154], ["N", 0.3333, 1.0, 0.1154], ["N", 0.1667, 0.1667, 0.1154], ["N", 0.3333, 0.5, 0.1154], ["N", 0.5, 0.8333, 0.1154], ["N", 0.5, 0.3333, 0.1154], ["N", 0.6667, 0.6667, 0.1154], ["N", 0.8333, 1.0, 0.1154], ["N", 0.6667, 0.1667, 0.1154], ["N", 0.8333, 0.5, 0.1154], ["N", 0.0, 0.8333, 0.1154], ["N", 1.0, 0.3333, 0.1154], ["Ga", 0.1667, 0.6667, 0.1541], ["Ga", 0.3333, 1.0, 0.1541], ["Ga", 0.1667, 0.1667, 0.1541], ["Ga", 0.3333, 0.5, 0.1541], ["Ga", 0.5, 0.8333, 0.1541], ["Ga", 0.5, 0.3333, 0.1541], ["Ga", 0.6667, 0.6667, 0.1541], ["Ga", 0.8333, 1.0, 0.1541], ["Ga", 0.6667, 0.1667, 0.1541], ["Ga", 0.8333, 0.5, 0.1541], ["Ga", 0.0, 0.8333, 0.1541], ["Ga", 1.0, 0.3333, 0.1541], ["N", 0.0, 0.5, 0.1667], ["N", 0.1667, 0.8333, 0.1667], ["N", 0.0, 0.0, 0.1667], ["N", 0.1667, 0.3333, 0.1667], ["N", 0.3333, 0.6667, 0.1667], ["N", 0.3333, 0.1667, 0.1667], ["N", 0.5, 0.5, 0.1667], ["N", 0.6667, 0.8333, 0.1667], ["N", 0.5, 0.0, 0.1667], ["N", 0.6667, 0.3333, 0.1667], ["N", 0.8333, 0.6667, 0.1667], ["N", 0.8333, 0.1667, 0.1667], ["Ga", 0.0, 0.5, 0.2054], ["Ga", 0.1667, 0.8333, 0.2054], ["Ga", 0.0, 0.0, 0.2054], ["Ga", 0.1667, 0.3333, 0.2054], ["Ga", 0.3333, 0.6667, 0.2054], ["Ga", 0.3333, 0.1667, 0.2054], ["Ga", 0.5, 0.5, 0.2054], ["Ga", 0.6667, 0.8333, 0.2054], ["Ga", 0.5, 0.0, 0.2054], ["Ga", 0.6667, 0.3333, 0.2054], ["Ga", 0.8333, 0.6667, 0.2054], ["Ga", 0.8333, 0.1667, 0.2054], ["N", 0.1667, 0.6667, 0.2181], ["N", 0.3333, 1.0, 0.2181], ["N", 0.1667, 0.1667, 0.2181], ["N", 0.3333, 0.5, 0.2181], ["N", 0.5, 0.8333, 0.2181], ["N", 0.5, 0.3333, 0.2181], ["N", 0.6667, 0.6667, 0.2181], ["N", 0.8333, 1.0, 0.2181], ["N", 0.6667, 0.1667, 0.2181], ["N", 0.8333, 0.5, 0.2181], ["N", 0.0, 0.8333, 0.2181], ["N", 1.0, 0.3333, 0.2181], ["H", 0.3333, 1.0, 0.2382], ["H", 0.1667, 0.1667, 0.2382], ["H", 0.3333, 0.5, 0.2382], ["H", 0.5, 0.8333, 0.2382], ["H", 0.6667, 0.6667, 0.2382], ["H", 0.6667, 0.1667, 0.2382], ["H", 0.8333, 0.5, 0.2382], ["H", 0.0, 0.8333, 0.2382], ["H", 1.0, 0.3333, 0.2382], ["O", 0.458, 0.3133, 0.7464], ["O", 0.9822, 0.5652, 0.9647], ["O", 0.9566, 0.0423, 0.6444], ["O", 0.3684, 0.1144, 0.6403], ["Ca", 0.0888, 0.2787, 0.8211], ["O", 0.125, 0.7915, 0.9062], ["Ca", 0.2239, 0.5104, 0.6151], ["Ca", 0.9121, 0.1142, 0.6074], ["O", 0.2342, 0.5349, 0.6969], ["O", 0.501, 0.5047, 0.8175], ["O", 0.0001, 0.7051, 0.7961], ["O", 0.7217, 0.9124, 0.5912], ["O", 0.6146, 0.7602, 0.8485], ["O", 0.7631, 0.6329, 0.7441], ["Ca", 0.8795, 0.5061, 0.7696], ["O", 0.3431, 0.1273, 0.7937], ["Ca", 0.0025, 0.4094, 0.7127], ["Ca", 0.217, 0.1777, 0.619], ["O", 0.8285, 0.8182, 0.6954], ["O", 0.4101, 0.643, 0.5891], ["O", 0.893, 0.1769, 0.8437], ["O", 0.0194, 0.0727, 0.797], ["O", 0.4646, 0.9583, 0.7449], ["Ca", 0.0784, 0.402, 0.8805], ["Ca", 0.8184, 0.3161, 0.8244], ["O", 0.7729, 0.2893, 0.7443], ["O", 0.4756, 0.4801, 0.9651], ["Ca", 0.4635, 0.2832, 0.8233], ["Ca", 0.8825, 0.8277, 0.6197], ["Ca", 0.8959, 0.1982, 0.7664], ["Ca", 0.0159, 0.7824, 0.9445], ["O", 0.8527, 0.1601, 0.6916], ["O", 0.4816, 0.0047, 0.5908], ["Ca", 0.5201, 0.8503, 0.6145], ["O", 0.3941, 0.218, 0.5906], ["O", 0.6189, 0.2906, 0.9618], ["Ca", 0.4089, 0.967, 0.6646], ["O", 0.2275, 0.5364, 0.9128], ["O", 0.7726, 0.6345, 0.5907], ["Ca", 0.1964, 0.5265, 0.7671], ["Ca", 0.2071, 0.1626, 0.7637], ["O", 0.8362, 0.1316, 0.9618], ["O", 0.0007, 0.4122, 0.7949], ["O", 0.7702, 0.6309, 0.8639], ["O", 0.3106, 0.6385, 0.9642], ["O", 0.6975, 0.076, 0.7929], ["O", 0.3284, 0.7315, 0.644], ["O", 0.4779, 0.4718, 0.9099], ["Ca", 0.9846, 0.6716, 0.8742], ["O", 0.2573, 0.2054, 0.6966], ["O", 0.9943, 0.9727, 0.9621], ["O", 0.097, 0.9633, 0.7392], ["O", 0.6949, 0.3071, 0.5895], ["Ca", 0.4264, 0.6186, 0.6681], ["O", 0.1736, 0.3461, 0.9598], ["Ca", 0.6378, 0.4779, 0.9414], ["Ca", 0.1715, 0.988, 0.8199], ["Ca", 0.6565, 0.3923, 0.7199], ["Ca", 0.3071, 0.3045, 0.8805], ["O", 0.2837, 0.6664, 0.8041], ["O", 0.7426, 0.9096, 0.7449], ["Ca", 0.3958, 0.0934, 0.9508], ["Ca", 0.3274, 0.744, 0.7195], ["Hf", 0.3753, 0.5371, 0.9368], ["O", 0.5605, 0.8193, 0.6977], ["O", 0.5606, 0.5363, 0.697], ["Ca", 0.1161, 0.6748, 0.6639], ["Ca", 0.0255, 0.1503, 0.9375], ["Ca", 0.5659, 0.5132, 0.7716], ["O", 0.4724, 0.6361, 0.7479], ["O", 0.6156, 0.0768, 0.6391], ["O", 0.6767, 0.3778, 0.8006], ["O", 0.8868, 0.2823, 0.91], ["O", 0.4507, 0.0426, 0.9132], ["O", 0.0997, 0.2102, 0.896], ["O", 0.2204, 0.8821, 0.964], ["O", 0.2395, 0.4125, 0.8509], ["O", 0.3084, 0.1377, 0.8534], ["O", 0.87, 0.4935, 0.6902], ["Ca", 0.2907, 0.9643, 0.881], ["O", 0.5144, 0.9861, 0.9634], ["Ca", 0.5543, 0.1689, 0.7727], ["Ca", 0.7901, 0.9835, 0.8192], ["O", 0.5456, 0.1739, 0.6945], ["Ca", 0.8463, 0.5062, 0.6127], ["Ca", 0.33, 0.409, 0.7195], ["O", 0.8142, 0.9111, 0.9095], ["Ca", 0.8772, 0.0992, 0.8855], ["O", 0.1285, 0.3156, 0.749], ["Ca", 0.7451, 0.9358, 0.6664], ["Ca", 0.3257, 0.0637, 0.7188], ["Ca", 0.5497, 0.5465, 0.6132], ["Ca", 0.908, 0.8595, 0.7683], ["Hf", 0.6596, 0.7348, 0.7204], ["O", 0.0361, 0.5147, 0.5934], ["O", 0.7879, 0.6792, 0.9616], ["Ca", 0.6853, 0.1561, 0.9352], ["O", 0.1314, 0.3003, 0.5926], ["Hf", 0.5326, 0.1785, 0.615], ["Ca", 0.026, 0.0782, 0.6925], ["O", 0.9457, 0.6871, 0.6416], ["Ca", 0.0153, 0.7492, 0.7204], ["Ca", 0.0441, 0.4403, 0.9413], ["Ca", 0.5542, 0.8587, 0.7715], ["Ca", 0.7655, 0.6168, 0.6695], ["Ca", 0.3481, 0.8086, 0.9347], ["O", 0.2263, 0.8461, 0.6948], ["Hf", 0.1049, 0.6468, 0.8189], ["Ca", 0.6605, 0.0627, 0.7192], ["O", 0.0301, 0.0036, 0.5916], ["O", 0.3581, 0.4227, 0.6381], ["Ca", 0.745, 0.8671, 0.9495], ["O", 0.6483, 0.7263, 0.6415], ["O", 0.5255, 0.7314, 0.9285], ["O", 0.1675, 0.8066, 0.8441], ["O", 0.6397, 0.3689, 0.6391], ["Hf", 0.6858, 0.6493, 0.8308], ["Ca", 0.4358, 0.3039, 0.6673], ["Ca", 0.7391, 0.2668, 0.6689], ["Ca", 0.3873, 0.6129, 0.8359], ["O", 0.0826, 0.6017, 0.7412], ["O", 0.7468, 0.774, 0.8002], ["O", 0.9958, 0.509, 0.8478], ["Ca", 0.6434, 0.711, 0.8926]]}, "structure_after_r2scan": {"lattice_angstrom": [[9.567, 5.524, 0.0], [-9.567, 5.524, 0.0], [0.0, 0.0, 50.573]], "sites_fractional": [["Ga", 0.0064, 0.5024, 0.5584], ["Ga", 0.1693, 0.8331, 0.5494], ["Ga", 0.0101, 0.0013, 0.5559], ["Ga", 0.1619, 0.3253, 0.5575], ["Ga", 0.3483, 0.6658, 0.5567], ["Ga", 0.3415, 0.1755, 0.5566], ["Ga", 0.5013, 0.5029, 0.5482], ["Ga", 0.674, 0.8456, 0.5574], ["Ga", 0.498, 1.0, 0.5561], ["Ga", 0.674, 0.3336, 0.5555], ["Ga", 0.8243, 0.661, 0.5565], ["Ga", 0.8326, 0.1664, 0.5466], ["N", 0.177, 0.6678, 0.5436], ["N", 0.3335, 0.0045, 0.5421], ["N", 0.1736, 0.1685, 0.5423], ["N", 0.3279, 0.4921, 0.5418], ["N", 0.5046, 0.8375, 0.5426], ["N", 0.5098, 0.3387, 0.5415], ["N", 0.6663, 0.675, 0.5418], ["N", 0.8436, 0.0035, 0.5412], ["N", 0.6636, 0.1632, 0.5409], ["N", 0.8399, 0.5024, 0.543], ["N", 0.9974, 0.827, 0.5428], ["N", 0.0017, 0.3361, 0.5422], ["Ga", 0.1681, 0.6651, 0.504], ["Ga", 0.3347, 0.0022, 0.5034], ["Ga", 0.1679, 0.1675, 0.5043], ["Ga", 0.3306, 0.4986, 0.5032], ["Ga", 0.5009, 0.8341, 0.5044], ["Ga", 0.5011, 0.3325, 0.5031], ["Ga", 0.6683, 0.6697, 0.5032], ["Ga", 0.8345, 0.9982, 0.5029], ["Ga", 0.6641, 0.166, 0.5026], ["Ga", 0.8347, 0.5006, 0.5046], ["Ga", 0.9981, 0.8324, 0.5036], ["Ga", 0.0027, 0.3362, 0.5034], ["N", 0.0, 0.5, 0.4908], ["N", 0.1667, 0.8333, 0.4908], ["N", 0.0, 0.0, 0.4908], ["N", 0.1667, 0.3333, 0.4908], ["N", 0.3333, 0.6667, 0.4908], ["N", 0.3333, 0.1667, 0.4908], ["N", 0.5, 0.5, 0.4908], ["N", 0.6667, 0.8333, 0.4908], ["N", 0.5, 0.0, 0.4908], ["N", 0.6667, 0.3333, 0.4908], ["N", 0.8333, 0.6667, 0.4908], ["N", 0.8333, 0.1667, 0.4908], ["Ga", 0.0, 0.5, 0.4521], ["Ga", 0.1667, 0.8333, 0.4521], ["Ga", 0.0, 0.0, 0.4521], ["Ga", 0.1667, 0.3333, 0.4521], ["Ga", 0.3333, 0.6667, 0.4521], ["Ga", 0.3333, 0.1667, 0.4521], ["Ga", 0.5, 0.5, 0.4521], ["Ga", 0.6667, 0.8333, 0.4521], ["Ga", 0.5, 0.0, 0.4521], ["Ga", 0.6667, 0.3333, 0.4521], ["Ga", 0.8333, 0.6667, 0.4521], ["Ga", 0.8333, 0.1667, 0.4521], ["N", 0.1667, 0.6667, 0.4394], ["N", 0.3333, 1.0, 0.4394], ["N", 0.1667, 0.1667, 0.4394], ["N", 0.3333, 0.5, 0.4394], ["N", 0.5, 0.8333, 0.4394], ["N", 0.5, 0.3333, 0.4394], ["N", 0.6667, 0.6667, 0.4394], ["N", 0.8333, 1.0, 0.4394], ["N", 0.6667, 0.1667, 0.4394], ["N", 0.8333, 0.5, 0.4394], ["N", 0.0, 0.8333, 0.4394], ["N", 1.0, 0.3333, 0.4394], ["Ga", 0.1667, 0.6667, 0.4007], ["Ga", 0.3333, 1.0, 0.4007], ["Ga", 0.1667, 0.1667, 0.4007], ["Ga", 0.3333, 0.5, 0.4007], ["Ga", 0.5, 0.8333, 0.4007], ["Ga", 0.5, 0.3333, 0.4007], ["Ga", 0.6667, 0.6667, 0.4007], ["Ga", 0.8333, 1.0, 0.4007], ["Ga", 0.6667, 0.1667, 0.4007], ["Ga", 0.8333, 0.5, 0.4007], ["Ga", 0.0, 0.8333, 0.4007], ["Ga", 1.0, 0.3333, 0.4007], ["N", 0.0, 0.5, 0.3881], ["N", 0.1667, 0.8333, 0.3881], ["N", 0.0, 0.0, 0.3881], ["N", 0.1667, 0.3333, 0.3881], ["N", 0.3333, 0.6667, 0.3881], ["N", 0.3333, 0.1667, 0.3881], ["N", 0.5, 0.5, 0.3881], ["N", 0.6667, 0.8333, 0.3881], ["N", 0.5, 0.0, 0.3881], ["N", 0.6667, 0.3333, 0.3881], ["N", 0.8333, 0.6667, 0.3881], ["N", 0.8333, 0.1667, 0.3881], ["Ga", 0.0, 0.5, 0.3494], ["Ga", 0.1667, 0.8333, 0.3494], ["Ga", 0.0, 0.0, 0.3494], ["Ga", 0.1667, 0.3333, 0.3494], ["Ga", 0.3333, 0.6667, 0.3494], ["Ga", 0.3333, 0.1667, 0.3494], ["Ga", 0.5, 0.5, 0.3494], ["Ga", 0.6667, 0.8333, 0.3494], ["Ga", 0.5, 0.0, 0.3494], ["Ga", 0.6667, 0.3333, 0.3494], ["Ga", 0.8333, 0.6667, 0.3494], ["Ga", 0.8333, 0.1667, 0.3494], ["N", 0.1667, 0.6667, 0.3367], ["N", 0.3333, 1.0, 0.3367], ["N", 0.1667, 0.1667, 0.3367], ["N", 0.3333, 0.5, 0.3367], ["N", 0.5, 0.8333, 0.3367], ["N", 0.5, 0.3333, 0.3367], ["N", 0.6667, 0.6667, 0.3367], ["N", 0.8333, 1.0, 0.3367], ["N", 0.6667, 0.1667, 0.3367], ["N", 0.8333, 0.5, 0.3367], ["N", 0.0, 0.8333, 0.3367], ["N", 1.0, 0.3333, 0.3367], ["H", 0.3333, 1.0, 0.3165], ["H", 0.1667, 0.1667, 0.3165], ["H", 0.3333, 0.5, 0.3165], ["H", 0.5, 0.8333, 0.3165], ["H", 0.6667, 0.6667, 0.3165], ["H", 0.6667, 0.1667, 0.3165], ["H", 0.8333, 0.5, 0.3165], ["H", 0.0, 0.8333, 0.3165], ["H", 1.0, 0.3333, 0.3165], ["Ga", 0.9941, 0.5134, 0.9985], ["Ga", 0.1728, 0.8364, 0.9989], ["Ga", 0.9985, 0.9918, 0.9979], ["Ga", 0.1665, 0.3387, 0.9963], ["Ga", 0.3249, 0.66, 0.9997], ["Ga", 0.33, 0.1677, 0.0089], ["Ga", 0.4917, 0.4975, 0.0006], ["Ga", 0.6623, 0.8303, 0.0101], ["Ga", 0.5053, 0.998, 0.999], ["Ga", 0.6599, 0.3254, 0.9978], ["Ga", 0.8251, 0.6632, 0.9969], ["Ga", 0.8339, 0.1654, 0.9976], ["N", 0.1657, 0.6699, 0.0133], ["N", 0.3392, 0.0037, 0.0134], ["N", 0.1601, 0.1661, 0.0117], ["N", 0.3271, 0.4961, 0.0135], ["N", 0.4935, 0.8284, 0.0135], ["N", 0.4992, 0.3341, 0.0134], ["N", 0.6614, 0.6621, 0.0136], ["N", 0.8342, 0.998, 0.0128], ["N", 0.6689, 0.1655, 0.0123], ["N", 0.82, 0.4964, 0.012], ["N", 0.9981, 0.8268, 0.0116], ["N", 0.9986, 0.339, 0.0102], ["Ga", 0.1657, 0.6666, 0.051], ["Ga", 0.3338, 0.9978, 0.052], ["Ga", 0.1629, 0.1674, 0.0513], ["Ga", 0.3316, 0.4991, 0.0511], ["Ga", 0.4958, 0.8325, 0.0522], ["Ga", 0.5031, 0.3357, 0.052], ["Ga", 0.667, 0.6633, 0.0522], ["Ga", 0.8366, 0.0034, 0.0517], ["Ga", 0.6678, 0.1674, 0.0504], ["Ga", 0.8317, 0.4995, 0.0503], ["Ga", 0.9994, 0.8314, 0.0501], ["Ga", 0.0002, 0.3354, 0.0494], ["N", 0.0, 0.5, 0.064], ["N", 0.1667, 0.8333, 0.064], ["N", 0.0, 0.0, 0.064], ["N", 0.1667, 0.3333, 0.064], ["N", 0.3333, 0.6667, 0.064], ["N", 0.3333, 0.1667, 0.064], ["N", 0.5, 0.5, 0.064], ["N", 0.6667, 0.8333, 0.064], ["N", 0.5, 0.0, 0.064], ["N", 0.6667, 0.3333, 0.064], ["N", 0.8333, 0.6667, 0.064], ["N", 0.8333, 0.1667, 0.064], ["Ga", 0.0, 0.5, 0.1027], ["Ga", 0.1667, 0.8333, 0.1027], ["Ga", 0.0, 0.0, 0.1027], ["Ga", 0.1667, 0.3333, 0.1027], ["Ga", 0.3333, 0.6667, 0.1027], ["Ga", 0.3333, 0.1667, 0.1027], ["Ga", 0.5, 0.5, 0.1027], ["Ga", 0.6667, 0.8333, 0.1027], ["Ga", 0.5, 0.0, 0.1027], ["Ga", 0.6667, 0.3333, 0.1027], ["Ga", 0.8333, 0.6667, 0.1027], ["Ga", 0.8333, 0.1667, 0.1027], ["N", 0.1667, 0.6667, 0.1154], ["N", 0.3333, 1.0, 0.1154], ["N", 0.1667, 0.1667, 0.1154], ["N", 0.3333, 0.5, 0.1154], ["N", 0.5, 0.8333, 0.1154], ["N", 0.5, 0.3333, 0.1154], ["N", 0.6667, 0.6667, 0.1154], ["N", 0.8333, 1.0, 0.1154], ["N", 0.6667, 0.1667, 0.1154], ["N", 0.8333, 0.5, 0.1154], ["N", 0.0, 0.8333, 0.1154], ["N", 1.0, 0.3333, 0.1154], ["Ga", 0.1667, 0.6667, 0.1541], ["Ga", 0.3333, 1.0, 0.1541], ["Ga", 0.1667, 0.1667, 0.1541], ["Ga", 0.3333, 0.5, 0.1541], ["Ga", 0.5, 0.8333, 0.1541], ["Ga", 0.5, 0.3333, 0.1541], ["Ga", 0.6667, 0.6667, 0.1541], ["Ga", 0.8333, 1.0, 0.1541], ["Ga", 0.6667, 0.1667, 0.1541], ["Ga", 0.8333, 0.5, 0.1541], ["Ga", 0.0, 0.8333, 0.1541], ["Ga", 1.0, 0.3333, 0.1541], ["N", 0.0, 0.5, 0.1667], ["N", 0.1667, 0.8333, 0.1667], ["N", 0.0, 0.0, 0.1667], ["N", 0.1667, 0.3333, 0.1667], ["N", 0.3333, 0.6667, 0.1667], ["N", 0.3333, 0.1667, 0.1667], ["N", 0.5, 0.5, 0.1667], ["N", 0.6667, 0.8333, 0.1667], ["N", 0.5, 0.0, 0.1667], ["N", 0.6667, 0.3333, 0.1667], ["N", 0.8333, 0.6667, 0.1667], ["N", 0.8333, 0.1667, 0.1667], ["Ga", 0.0, 0.5, 0.2054], ["Ga", 0.1667, 0.8333, 0.2054], ["Ga", 0.0, 0.0, 0.2054], ["Ga", 0.1667, 0.3333, 0.2054], ["Ga", 0.3333, 0.6667, 0.2054], ["Ga", 0.3333, 0.1667, 0.2054], ["Ga", 0.5, 0.5, 0.2054], ["Ga", 0.6667, 0.8333, 0.2054], ["Ga", 0.5, 0.0, 0.2054], ["Ga", 0.6667, 0.3333, 0.2054], ["Ga", 0.8333, 0.6667, 0.2054], ["Ga", 0.8333, 0.1667, 0.2054], ["N", 0.1667, 0.6667, 0.2181], ["N", 0.3333, 1.0, 0.2181], ["N", 0.1667, 0.1667, 0.2181], ["N", 0.3333, 0.5, 0.2181], ["N", 0.5, 0.8333, 0.2181], ["N", 0.5, 0.3333, 0.2181], ["N", 0.6667, 0.6667, 0.2181], ["N", 0.8333, 1.0, 0.2181], ["N", 0.6667, 0.1667, 0.2181], ["N", 0.8333, 0.5, 0.2181], ["N", 0.0, 0.8333, 0.2181], ["N", 1.0, 0.3333, 0.2181], ["H", 0.3333, 1.0, 0.2382], ["H", 0.1667, 0.1667, 0.2382], ["H", 0.3333, 0.5, 0.2382], ["H", 0.5, 0.8333, 0.2382], ["H", 0.6667, 0.6667, 0.2382], ["H", 0.6667, 0.1667, 0.2382], ["H", 0.8333, 0.5, 0.2382], ["H", 0.0, 0.8333, 0.2382], ["H", 1.0, 0.3333, 0.2382], ["O", 0.4509, 0.3103, 0.748], ["O", 0.9808, 0.5654, 0.9648], ["O", 0.9425, 0.0392, 0.6414], ["O", 0.3565, 0.1128, 0.6406], ["Ca", 0.0814, 0.2857, 0.8215], ["O", 0.1261, 0.7991, 0.9068], ["Ca", 0.2196, 0.5113, 0.6158], ["Ca", 0.9018, 0.1142, 0.606], ["O", 0.2309, 0.5363, 0.6988], ["O", 0.4999, 0.5107, 0.8198], ["O", 0.989, 0.7088, 0.7967], ["O", 0.7127, 0.9121, 0.5909], ["O", 0.6063, 0.7688, 0.8503], ["O", 0.758, 0.6319, 0.7459], ["Ca", 0.8707, 0.5078, 0.7698], ["O", 0.3386, 0.1342, 0.7962], ["Ca", 0.9955, 0.4092, 0.7129], ["Ca", 0.1998, 0.1696, 0.6198], ["O", 0.8287, 0.8167, 0.698], ["O", 0.4042, 0.6441, 0.5897], ["O", 0.8874, 0.1875, 0.8445], ["O", 0.0167, 0.0761, 0.7994], ["O", 0.4556, 0.9593, 0.7461], ["Ca", 0.0721, 0.4086, 0.8806], ["Ca", 0.813, 0.3249, 0.8252], ["O", 0.7628, 0.2895, 0.7451], ["O", 0.4731, 0.4816, 0.9653], ["Ca", 0.4634, 0.2892, 0.8254], ["Ca", 0.8731, 0.8275, 0.6197], ["Ca", 0.8831, 0.199, 0.7671], ["Ca", 0.0126, 0.7829, 0.9447], ["O", 0.845, 0.1599, 0.6938], ["O", 0.4726, 0.0036, 0.5912], ["Ca", 0.5147, 0.8515, 0.6155], ["O", 0.3854, 0.2208, 0.5911], ["O", 0.6147, 0.2918, 0.9622], ["Ca", 0.398, 0.9669, 0.6651], ["O", 0.2226, 0.5366, 0.9134], ["O", 0.7654, 0.6316, 0.5906], ["Ca", 0.1854, 0.5245, 0.7674], ["Ca", 0.2036, 0.1662, 0.7661], ["O", 0.8338, 0.135, 0.9623], ["O", 0.993, 0.4166, 0.7955], ["O", 0.7737, 0.6529, 0.8656], ["O", 0.3033, 0.6361, 0.9647], ["O", 0.6886, 0.0775, 0.7938], ["O", 0.3207, 0.7308, 0.6448], ["O", 0.4744, 0.4762, 0.9102], ["Ca", 0.9846, 0.6821, 0.8745], ["O", 0.2492, 0.204, 0.6997], ["O", 0.9887, 0.9714, 0.9625], ["O", 0.0859, 0.9697, 0.7401], ["O", 0.6891, 0.3051, 0.5901], ["Ca", 0.4218, 0.6223, 0.6695], ["O", 0.1711, 0.342, 0.9599], ["Ca", 0.6339, 0.4787, 0.9411], ["Ca", 0.1668, 0.9981, 0.8223], ["Ca", 0.6473, 0.3899, 0.7207], ["Ca", 0.3003, 0.3114, 0.881], ["O", 0.2742, 0.667, 0.8042], ["O", 0.7402, 0.9126, 0.7458], ["Ca", 0.3912, 0.094, 0.9507], ["Ca", 0.3179, 0.745, 0.7205], ["Hf", 0.3711, 0.5378, 0.937], ["O", 0.5581, 0.82, 0.6991], ["O", 0.5551, 0.5366, 0.6987], ["Ca", 0.1063, 0.6748, 0.6645], ["Ca", 0.0165, 0.1446, 0.937], ["Ca", 0.5625, 0.5105, 0.7735], ["O", 0.4709, 0.6361, 0.7493], ["O", 0.6039, 0.0808, 0.6395], ["O", 0.6693, 0.3803, 0.801], ["O", 0.8805, 0.2876, 0.9105], ["O", 0.4505, 0.0455, 0.9137], ["O", 0.092, 0.2136, 0.8962], ["O", 0.2165, 0.8844, 0.9644], ["O", 0.2321, 0.4185, 0.8512], ["O", 0.308, 0.1448, 0.8556], ["O", 0.8625, 0.4918, 0.6904], ["Ca", 0.2933, 0.9696, 0.8814], ["O", 0.5108, 0.986, 0.9637], ["Ca", 0.5458, 0.17, 0.7741], ["Ca", 0.7846, 0.9921, 0.8205], ["O", 0.5349, 0.1719, 0.695], ["Ca", 0.8398, 0.5059, 0.6133], ["Ca", 0.3266, 0.4116, 0.721], ["O", 0.8067, 0.9267, 0.9116], ["Ca", 0.8697, 0.1077, 0.8857], ["O", 0.1153, 0.3082, 0.7491], ["Ca", 0.7571, 0.9401, 0.6687], ["Ca", 0.322, 0.0646, 0.7205], ["Ca", 0.5436, 0.5363, 0.6158], ["Ca", 0.9031, 0.8563, 0.7711], ["Hf", 0.6532, 0.7338, 0.7222], ["O", 0.0298, 0.5149, 0.5937], ["O", 0.7841, 0.6786, 0.962], ["Ca", 0.6805, 0.1563, 0.9352], ["O", 0.1265, 0.3011, 0.5927], ["Hf", 0.5227, 0.1797, 0.6157], ["Ca", 0.0194, 0.0769, 0.7071], ["O", 0.9375, 0.6863, 0.6418], ["Ca", 0.0042, 0.7499, 0.7209], ["Ca", 0.0391, 0.4362, 0.9417], ["Ca", 0.5488, 0.8591, 0.7725], ["Ca", 0.7583, 0.6179, 0.6703], ["Ca", 0.3412, 0.8077, 0.9351], ["O", 0.2174, 0.8457, 0.6958], ["Hf", 0.0977, 0.6528, 0.8189], ["Ca", 0.6498, 0.0593, 0.72], ["O", 0.0236, 0.0008, 0.5911], ["O", 0.3481, 0.4235, 0.6396], ["Ca", 0.7364, 0.8705, 0.951], ["O", 0.6455, 0.7234, 0.6429], ["O", 0.5203, 0.7342, 0.9298], ["O", 0.1643, 0.8125, 0.8444], ["O", 0.6256, 0.371, 0.639], ["Hf", 0.6811, 0.6614, 0.8327], ["Ca", 0.4187, 0.2987, 0.6685], ["Ca", 0.7294, 0.2634, 0.6697], ["Ca", 0.3804, 0.6184, 0.8362], ["O", 0.0739, 0.6022, 0.7417], ["O", 0.7383, 0.783, 0.802], ["O", 0.9904, 0.5179, 0.8482], ["Ca", 0.6409, 0.7236, 0.8939]]}, "definitions": "The barrier for holes is the channel's valence edge less the insulator's, and that for electrons is the insulator's conduction edge less the channel's. By our own rule, the glass's valence edge passes over one filled level for every 20 anions, which in oxides usually puts it 0.2 to 0.7 eV under the highest, and with nitrogen can put it further. Its conduction edge passes over up to as many empty levels that are spread over fewer than ten atoms.", "run_times": ["r²SCAN and HSE06 on the channel's crystal (4 atoms): 11 s on 16 vCPUs (Intel Xeon).", "melt, quench and vibrations of the glass with PET-MAD, 6 runs (109 atoms): 2,020 to 2,781 s each on 4 vCPUs (AMD EPYC).", "r²SCAN relaxation of the glass in the DFT code, 6 runs (109 atoms): 121 to 894 s each on 16 vCPUs (AMD EPYC).", "levels of the glass in the DFT code, once with HSE06 and twice with dielectric-dependent PBE0, 6 runs (109 atoms): 330 to 530 s each on 16 vCPUs (AMD EPYC).", "melt and quench of the insulator on the channel with PET-MAD, 10 runs (292 atoms): 1,151 to 2,296 s each on 16 vCPUs (AMD EPYC).", "r²SCAN relaxation of the stack in the DFT code, 10 runs (382 atoms): 377 to 1,140 s each on 16 vCPUs (AMD EPYC, Intel Xeon)."]}